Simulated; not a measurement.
{"formula": "FePa(PO4)2", "space_group": "P-1", "property": "altermagnetism and spin splitting", "method": {"name": "r²SCAN+U (U = 2.5 eV on Fe)", "program": "dft", "known_error": "Its classing of a given order agreed with a second analysis for all 137 antiferromagnets in our tests, so it is as sure as the calculated order and structure."}, "notes": ["These values belong to the calculated collinear order, which may well not be the real one, and another order would have others.", "The values leave out spin–orbit coupling.", "The remaining notes are on the crystal's structure and ground state.", "Few compounds of Pa have been made, so a missing competing phase is likelier than usual.", "A partly filled 5f shell has several states in r²SCAN, and a calculation can end in one that is up to 0.1 eV per atom above the lowest, with another gap and another ranking of the magnetic orders. An order of the 5f electrons can distort a crystal far more here than it really does: in our tests it strained a cubic one by 3.5%.", "The moments on protactinium are the spins alone, without the orbital moment, which opposes the spin and is usually as large or larger. The real moments on protactinium, and their order, may be quite different, or they may vanish.", "r²SCAN puts the filled 5f levels of protactinium too high and the empty ones too low, so the real gap may be much wider than r²SCAN's, as it was by 1.5 to 2 eV in our tests of three dioxides.", "r²SCAN+U can choose the wrong magnetic order, or give one to a crystal that really has none."], "caution": "The crystal's structure or ground state is in some doubt; see the notes after the results.", "values": {"is_altermagnet": false, "largest_spin_moment_within_a_sphere_μB": 3.51}, "structure": {"cell": {"a": 5.122, "b": 5.126, "c": 6.69, "alpha": 89.03, "beta": 89.16, "gamma": 60.39}, "sites": [["Fe", "1a", 0, 0, 0], ["Pa", "1b", 0, 0, 0.5], ["P", "2i", 0.3343, 0.3354, 0.2893], ["O", "2i", 0.1581, 0.1847, 0.2186], ["O", "2i", 0.1854, 0.6642, 0.2192], ["O", "2i", 0.3322, 0.3304, 0.518], ["O", "2i", 0.3378, 0.8366, 0.7818]], "relaxed_in": "r²SCAN+U (U = 2.5 eV on Fe)", "starting_structure": "a calculated one from the Alexandria database"}, "ground_state": {"method": "r²SCAN+U", "program": "dft", "energy_above_hull_meV_per_atom": 72, "magnetic_order": "antiferromagnetic", "kind_of_order_is_decided_in_this_method": false}, "notes_on_the_results": {"notes": ["In the calculated order, spins are opposed in all of the Fe–Pa pairs at 3.35 Å. The real crystal's pattern can be another.", "It isn't an altermagnet, since a translation takes one spin's atoms to the other's, which makes the two spins' bands the same at every k-point. None of the orders that were searched is one.", "The remaining notes are on the crystal's structure and ground state.", "The crystal's relaxation began in space group P-3m1 with 12 atoms in the primitive cell, and didn't keep that symmetry.", "The lowest calculated mixture of competing phases rests on the fitted energy of Fe, with which that metal's compounds are usually off by 0.1 eV for each of its atoms, and seldom by over 0.3. Alloys and other metal-rich compounds of Fe are left out in r²SCAN+U, and one of them might lower the mixture.", "The magnetic order is undecided, since the lowest states are too close to rank with confidence."]}}